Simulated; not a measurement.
{"material": "amorphous SiO₂/largely crystalline HfO₂ with an oxide layer of 75% Ba and 25% Ga", "family": "dipole layers between amorphous silica and largely crystalline hafnia", "design": {"dopant": "Ba", "codopant": "Ga", "share": 25}, "added_cations_1e14_per_cm2": {"Ba": 5.44, "Ga": 1.81}, "method": "Learned potentials made this structure. NEP89 quenched the two films, and PET-MAD relaxed them, and then, with every mass set to 25 u, melted the middle of the stack at 5000 K, held it at 3200 K for 4.5 ps, cooled it to 1400 K in 9 ps and then to 100 K, and relaxed it. r²SCAN at 500 eV (PAW, Γ point, dipole correction) then relaxed it for up to 12 steps, towards 0.12 eV/Å. Atoms tagged 0 stayed where the potentials put them, and those tagged 2 moved as one body. The undoped stacks' and crystalline oxides' values were calculated beforehand in the DFT code, with the same PAW files. A threshold shift is the vacuum step of a blank, which is the same stack with a layer of HfO₂, less this stack's.", "check_against_measurements": "This method missed its check: for six elements, differences between mean shifts were 0.32 V off, where 0.25 was allowed and predicting no change gives 0.44. That supports a large change's direction, and not its size. The other quantities are unchecked. No measured shift was compared for Ba. No measured shift was compared for Ga.", "limits": "There is no silicon channel, gate metal or fixed charge, and the layer was put at the interface by hand. The potentials have no explicit long-range electrostatics. PET-MAD's energies favour large dipoles more than r²SCAN's do, so it probably exaggerates differences between layers. The slab's free faces can set its gap. The melt's height is fixed by an assumed volume for each oxide, which the added thickness mostly repeats.", "note": "This is one small glass. Its step scatters from glass to glass by 0.6 to 1.2 V, depending on the layer, so only the mean of many is a prediction. A state's shares are as the DFT code divides it among the atoms, and another division would give other shares.", "zero_of_the_shifts": "The blank only adds HfO₂ to HfO₂, which should shift nothing, yet its vacuum step lies 0.26 ± 0.05 V from that of the stack with no layer, for an unknown cause. So the zero of these shifts is unsure by about that much, and those from the blank were mostly more negative than the measured ones.", "threshold_shift_of_all_cells_V": {"mean": -0.986, "standard_error": 0.088, "cells": 128, "mean_from_the_stack_with_no_layer": -0.721}, "r2SCAN": {"vacuum_step_hafnia_less_silica_eV": -0.536, "slab_gap_eV": 4.046, "highest_filled_state_shares": {"O": 0.94, "Si": 0.03, "Hf": 0.0, "Ba": 0.03, "Ga": 0.0}, "lowest_empty_state_shares": {"O": 0.39, "Si": 0.0, "Hf": 0.6, "Ba": 0.0, "Ga": 0.0}, "threshold_shift_V": -0.853, "largest_force_left_eV_per_angstrom": 0.105, "dopants": {"Ba": {"effective_coordination_number": 5.26, "oxygen_bond_angstrom": 2.682, "share_of_its_oxygens_on_Si": 0.57, "share_of_its_oxygens_on_Hf": 0.46}, "Ga": {"effective_coordination_number": 3.89, "oxygen_bond_angstrom": 1.855, "share_of_its_oxygens_on_Si": 0.25, "share_of_its_oxygens_on_Hf": 0.75}}, "Si_O_Si_bridges": 43, "oxygens_on_one_Si": 10, "O_O_bonds": 0}, "structure_from_the_learned_potentials": {"cell_angstrom": [10.5, 10.5, 29.0], "elements": "O O O Si O O Si Si O O O O O O Si O O Si Si O O O Si O O Si Si Si Si O O O Si Si O O O O O O O O O Si O Si O O O O O O Si Si Si O Si O Si O Si O O Si O Si Si O O O O O O O Hf O O O Hf O O O Hf O O O O Hf Hf Hf O Hf Hf Hf O Hf Hf O Hf O Hf Hf O O O Hf Hf O O O O O Hf O O O Hf O O O Hf Hf O Hf O Hf Hf O O O O O O O O O Hf O O O O O O O Ba Ba Ba O O Ba Ga O O Ba O Ga O O O Ba O", "tags": "00101011101100111000011000001111010101111000110011001100011111110000110021212221121112122211212111211121221221111212221222212111111222112222121211111111111111111", "positions_angstrom": [[1.993, 1.491, 8.637], [4.124, 2.274, 7.24], [2.155, 9.372, 12.116], [9.264, 4.665, 5.716], [8.656, 8.668, 9.529], [5.684, 2.677, 5.209], [4.901, 10.37, 9.273], [4.454, 2.644, 10.597], [8.537, 0.494, 10.405], [8.797, 4.752, 7.271], [7.573, 8.843, 11.816], [0.707, 5.601, 9.163], [2.145, 7.383, 7.7], [10.11, 0.345, 8.393], [7.238, 5.654, 10.4], [10.12, 9.446, 11.951], [3.393, 3.423, 9.571], [0.971, 0.713, 7.63], [4.201, 2.12, 5.635], [4.209, 0.537, 5.272], [8.827, 8.846, 5.726], [3.642, 1.856, 11.786], [8.756, 10.202, 8.966], [0.707, 1.694, 6.347], [6.186, 9.282, 5.705], [2.077, 8.446, 6.468], [9.853, 7.606, 6.036], [4.667, 9.713, 6.093], [4.414, 1.31, 13.128], [4.331, 7.75, 11.953], [8.869, 5.831, 10.323], [6.792, 4.625, 9.16], [0.854, 7.152, 8.665], [10.044, 4.699, 10.005], [7.365, 2.613, 7.34], [5.206, 3.845, 11.24], [4.688, 10.034, 7.682], [3.768, 9.736, 10.233], [0.852, 7.166, 12.634], [1.002, 8.042, 10.05], [4.557, 10.199, 12.889], [10.065, 7.369, 7.662], [2.804, 2.816, 5.062], [7.881, 3.848, 8.257], [5.084, 1.453, 9.641], [7.601, 1.978, 13.632], [1.689, 9.894, 7.072], [1.978, 3.761, 7.338], [0.686, 5.019, 14.193], [6.558, 7.052, 9.818], [3.549, 8.567, 5.792], [7.71, 10.076, 7.729], [3.762, 9.206, 11.814], [1.764, 6.036, 13.575], [2.926, 2.761, 8.207], [8.186, 3.61, 5.043], [1.425, 3.113, 5.953], [6.231, 9.622, 9.762], [8.648, 10.108, 11.784], [7.666, 1.726, 15.251], [7.192, 8.455, 10.252], [8.411, 3.224, 13.163], [5.95, 1.881, 13.306], [0.899, 8.47, 11.664], [9.304, 6.249, 5.299], [7.235, 2.443, 5.717], [7.643, 9.903, 6.118], [7.726, 0.898, 5.427], [9.153, 3.495, 9.271], [6.842, 5.658, 11.918], [0.268, 4.088, 5.383], [0.856, 7.983, 5.484], [8.279, 4.788, 23.905], [8.907, 8.305, 20.11], [1.735, 3.035, 23.529], [6.459, 9.845, 18.433], [8.277, 1.289, 23.9], [0.263, 10.037, 22.143], [9.65, 8.286, 22.43], [9.373, 1.31, 20.223], [3.903, 10.002, 18.179], [0.261, 3.038, 22.141], [7.268, 6.341, 16.75], [5.74, 7.698, 16.33], [9.48, 4.802, 20.321], [2.986, 10.043, 21.945], [5.16, 1.519, 16.429], [1.736, 10.036, 23.531], [1.736, 6.535, 23.524], [6.986, 6.536, 23.532], [9.138, 10.431, 17.932], [2.904, 3.259, 19.88], [4.402, 8.288, 22.427], [2.73, 9.838, 19.841], [3.03, 8.288, 23.897], [5.096, 8.284, 18.137], [7.988, 6.296, 19.898], [6.581, 7.024, 18.657], [6.982, 3.036, 23.529], [4.3, 8.221, 20.196], [7.913, 2.97, 19.773], [0.085, 4.631, 18.606], [0.587, 1.287, 23.957], [3.59, 6.783, 17.857], [3.03, 4.786, 23.895], [9.649, 1.286, 22.429], [0.049, 1.424, 18.051], [5.838, 8.29, 23.957], [5.512, 3.035, 22.139], [1.704, 8.093, 19.712], [1.221, 0.134, 18.977], [3.434, 1.764, 14.309], [3.212, 2.34, 16.277], [2.988, 6.538, 21.941], [8.344, 7.39, 15.557], [5.514, 6.538, 22.142], [4.397, 1.286, 22.429], [0.589, 4.789, 23.955], [6.738, 4.603, 15.882], [8.237, 10.037, 21.946], [6.985, 10.036, 23.529], [9.648, 4.787, 22.43], [8.28, 8.286, 23.902], [5.303, 1.155, 18.628], [0.589, 8.284, 23.955], [2.96, 6.531, 19.819], [8.149, 10.194, 19.696], [6.931, 4.657, 20.026], [2.772, 5.273, 12.581], [3.927, 1.256, 20.283], [4.13, 4.813, 20.313], [8.236, 6.536, 21.946], [0.264, 6.536, 22.135], [5.837, 4.786, 23.954], [9.275, 3.108, 18.141], [3.355, 4.239, 15.901], [4.401, 4.786, 22.425], [5.836, 1.286, 23.955], [2.983, 3.032, 21.942], [3.028, 1.288, 23.905], [1.15, 2.877, 18.986], [8.234, 3.04, 21.945], [1.656, 5.046, 19.869], [5.516, 10.038, 22.136], [6.871, 9.588, 15.098], [5.051, 5.031, 13.61], [8.966, 5.776, 13.327], [3.81, 2.663, 18.219], [1.3, 1.711, 16.48], [0.04, 8.206, 17.633], [2.66, 5.865, 16.413], [6.7, 2.612, 18.135], [1.053, 5.749, 17.278], [0.887, 2.74, 13.089], [2.555, 6.792, 14.816], [6.628, 2.798, 16.34], [8.274, 0.534, 13.059], [6.76, 1.246, 20.132], [0.218, 4.164, 11.306], [3.724, 5.987, 10.308], [8.915, 6.016, 18.074]]}, "structure_after_r2SCAN": {"cell_angstrom": [10.5, 10.5, 29.0], "elements": "O O O Si O O Si Si O O O O O O Si O O Si Si O O O Si O O Si Si Si Si O O O Si Si O O O O O O O O O Si O Si O O O O O O Si Si Si O Si O Si O Si O O Si O Si Si O O O O O O O Hf O O O Hf O O O Hf O O O O Hf Hf Hf O Hf Hf Hf O Hf Hf O Hf O Hf Hf O O O Hf Hf O O O O O Hf O O O Hf O O O Hf Hf O Hf O Hf Hf O O O O O O O O O Hf O O O O O O O Ba Ba Ba O O Ba Ga O O Ba O Ga O O O Ba O", "tags": "00101011101100111000011000001111010101111000110011001100011111110000110021212221121112122211212111211121221221111212221222212111111222112222121211111111111111111", "positions_angstrom": [[1.993, 1.491, 8.637], [4.124, 2.274, 7.24], [2.198, 9.236, 12.114], [9.264, 4.665, 5.716], [8.654, 8.611, 9.46], [5.684, 2.677, 5.209], [4.918, 10.347, 9.268], [4.538, 2.633, 10.573], [8.555, 0.39, 10.439], [8.797, 4.752, 7.271], [7.613, 8.692, 11.764], [0.711, 5.588, 9.116], [2.145, 7.383, 7.7], [10.11, 0.345, 8.393], [7.276, 5.586, 10.435], [10.151, 9.353, 11.974], [3.443, 3.386, 9.561], [0.971, 0.713, 7.63], [4.201, 2.12, 5.635], [4.209, 0.537, 5.272], [8.827, 8.846, 5.726], [3.719, 1.848, 11.747], [8.766, 10.166, 8.967], [0.707, 1.694, 6.347], [6.186, 9.282, 5.705], [2.077, 8.446, 6.468], [9.853, 7.606, 6.036], [4.667, 9.713, 6.093], [4.474, 1.174, 13.041], [4.368, 7.657, 11.781], [8.91, 5.735, 10.34], [6.803, 4.592, 9.17], [0.854, 7.152, 8.665], [10.089, 4.633, 9.956], [7.365, 2.613, 7.34], [5.301, 3.845, 11.179], [4.688, 10.034, 7.682], [3.73, 9.726, 10.164], [0.83, 7.032, 12.606], [1.005, 8.01, 10.05], [4.648, 10.099, 12.706], [10.065, 7.369, 7.662], [2.804, 2.816, 5.062], [7.881, 3.848, 8.257], [5.159, 1.42, 9.629], [7.624, 1.8, 13.602], [1.689, 9.894, 7.072], [1.978, 3.761, 7.338], [0.796, 4.737, 14.002], [6.596, 6.961, 9.805], [3.549, 8.567, 5.792], [7.71, 10.076, 7.729], [3.79, 9.113, 11.712], [1.788, 5.846, 13.406], [2.926, 2.761, 8.207], [8.186, 3.61, 5.043], [1.425, 3.113, 5.953], [6.214, 9.534, 9.749], [8.656, 9.962, 11.8], [7.686, 1.59, 15.22], [7.204, 8.377, 10.211], [8.526, 2.958, 13.062], [5.974, 1.796, 13.277], [0.916, 8.364, 11.677], [9.304, 6.249, 5.299], [7.235, 2.443, 5.717], [7.643, 9.903, 6.118], [7.726, 0.898, 5.427], [9.169, 3.449, 9.222], [6.928, 5.623, 11.963], [0.268, 4.088, 5.383], [0.856, 7.983, 5.484], [8.164, 4.314, 23.74], [8.809, 7.86, 19.938], [1.619, 2.562, 23.364], [6.38, 9.427, 18.212], [8.161, 0.815, 23.736], [0.148, 9.563, 21.979], [9.534, 7.812, 22.266], [9.274, 0.824, 20.039], [3.813, 9.564, 18.016], [0.146, 2.564, 21.977], [7.227, 6.007, 16.635], [5.717, 7.34, 16.15], [9.379, 4.328, 20.153], [2.871, 9.569, 21.781], [5.11, 1.144, 16.289], [1.62, 9.562, 23.367], [1.62, 6.061, 23.36], [6.871, 6.062, 23.368], [9.009, 9.992, 17.698], [2.78, 2.802, 19.728], [4.286, 7.814, 22.263], [2.634, 9.379, 19.672], [2.914, 7.814, 23.733], [4.983, 7.848, 17.934], [7.882, 5.842, 19.749], [6.487, 6.624, 18.515], [6.867, 2.562, 23.365], [4.206, 7.772, 20.023], [7.815, 2.533, 19.622], [-0.032, 4.165, 18.427], [0.471, 0.813, 23.793], [3.477, 6.368, 17.68], [2.914, 4.312, 23.731], [9.534, 0.812, 22.265], [-0.031, 0.975, 17.883], [5.723, 7.816, 23.793], [5.396, 2.561, 21.975], [1.622, 7.626, 19.585], [1.115, -0.387, 18.745], [3.391, 1.446, 14.187], [3.137, 1.971, 16.122], [2.873, 6.064, 21.777], [8.428, 7.085, 15.59], [5.398, 6.064, 21.978], [4.281, 0.812, 22.265], [0.473, 4.315, 23.79], [6.668, 4.313, 15.744], [8.122, 9.563, 21.782], [6.869, 9.563, 23.365], [9.532, 4.313, 22.266], [8.164, 7.812, 23.738], [5.199, 0.729, 18.472], [0.473, 7.81, 23.791], [2.89, 6.072, 19.656], [8.05, 9.741, 19.52], [6.83, 4.216, 19.906], [2.83, 5.24, 12.358], [3.816, 0.788, 20.12], [4.017, 4.345, 20.154], [8.121, 6.063, 21.782], [0.148, 6.062, 21.971], [5.722, 4.312, 23.79], [9.162, 2.638, 17.97], [3.316, 3.869, 15.759], [4.285, 4.312, 22.261], [5.72, 0.812, 23.791], [2.867, 2.558, 21.778], [2.913, 0.814, 23.741], [1.0, 2.393, 18.91], [8.118, 2.566, 21.781], [1.567, 4.604, 19.631], [5.4, 9.564, 21.972], [7.202, 9.471, 15.506], [5.025, 5.189, 13.562], [9.011, 5.486, 13.378], [3.681, 2.21, 18.074], [1.224, 1.338, 16.342], [-0.006, 7.748, 17.504], [2.538, 5.457, 16.233], [6.538, 2.266, 18.032], [0.921, 5.267, 17.057], [0.948, 2.465, 12.885], [2.565, 6.514, 14.711], [6.492, 2.533, 16.246], [8.241, 0.316, 13.101], [6.663, 0.785, 19.958], [0.328, 4.029, 11.184], [3.783, 5.948, 10.117], [8.828, 5.557, 17.946]]}, "run_times": ["melt and quench of 2 cells with the learned potential PET-MAD, 64 runs (161 atoms): 2,061 to 5,702 s each on 4 vCPUs (AMD EPYC, Intel Xeon).", "r²SCAN relaxation, 128 runs (161 atoms): 118 to 1,322 s each on 16 vCPUs (AMD EPYC, Intel Xeon).", "HSE06 single point, 4 runs (161 atoms): 533 to 965 s each on 16 vCPUs (AMD EPYC, Intel Xeon)."]}